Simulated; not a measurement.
{"formula": "C7H7NO6Zn", "space_group": "C2/c", "property": "orbital make-up of the electronic states", "method": {"name": "r²SCAN+rVV10, with Löwdin's projections of the states", "program": "our DFT code", "known_error": "In our tests on 61 crystals, our DFT code and VASP agreed within 0.05 eV on a centre and 1 point on a share nine times in ten, but another choice of orbitals often changes a share by 10 to 60% of itself, and typically moves a centre by 0.1 eV, or by 0.3 for an early metal's d and 0.7 for a metal's p."}, "notes": ["Our DFT code projects the states on free atoms' orbitals, made orthogonal by Löwdin's method, and our own script averages over energy, so counts and shares are approximate.", "A shell's centre is the mean energy of the middle 80% of its filled states, over all its element's atoms, and its marks are the means around their 10% and 90% points. Its count includes its share of the bonds, so a formally empty shell has one too.", "In our tests against measurement (in arXiv:1505.05245 and arXiv:2007.11150), r²SCAN put the d states of Zn and Cd 1.6 to 3.2 eV too high.", "Energies are from the valence-band top, and states are counted down to −12 eV, or −17 for Zn 3d. A shell may have gaps between its marks, so its centre is a mean and needn't be a level. Weight in a distant band can pull a mark far out, and the centre too.", "The shares of the highest filled and the lowest empty state are means over any states that are degenerate with them. Those within 0.3 eV can differ, since a flatter band nearby can outweigh that state.", "The rest of the states lies in shells that aren't named, such as most elements' outer s, or in no orbital, as between the atoms. Most metals' empty p shells aren't projected on, so their neighbours' counts and shares take in part of that weight.", "The remaining notes are on the crystal's structure and ground state.", "The gap in r²SCAN+rVV10 is typically 20 to 30% too narrow, by our tests."], "caution": "Some of these results are doubtful; see the notes after them.", "structure": {"cell": {"a": 9.986, "b": 11.892, "c": 7.042, "beta": 106.44}, "sites": [["N", "4e", 0, 0.1577, 0.25], ["H", "4e", 0, 0.8327, 0.25], ["H", "8f", 0.0735, 0.4019, 0.6216], ["H", "8f", 0.1101, 0.2743, 0.6042], ["H", "8f", 0.1964, 0.1493, 0.2112], ["Zn", "4e", 0, 0.3428, 0.25], ["C", "4e", 0, 0.9238, 0.25], ["C", "8f", 0.1108, 0.0999, 0.2318], ["C", "8f", 0.1171, 0.017, 0.7371], ["C", "8f", 0.246, 0.0779, 0.7282], ["O", "8f", 0.0395, 0.3324, 0.548], ["O", "8f", 0.1424, 0.4773, 0.2527], ["O", "8f", 0.2413, 0.1823, 0.7034]], "relaxed_in": "r²SCAN+rVV10", "starting_structure": "a measured one from the Crystallography Open Database"}, "values": {"filled_shells": {"N 2p": {"electrons_per_atom": 3.7, "centre_eV": -4.24, "lower_mark_eV": -10.0, "upper_mark_eV": -0.9}, "H 1s": {"electrons_per_atom": 0.5, "centre_eV": -6.34, "lower_mark_eV": -9.4, "upper_mark_eV": -3.1}, "Zn 3d": {"electrons_per_atom": 10.0, "centre_eV": -3.73, "lower_mark_eV": -5.1, "upper_mark_eV": -2.0}, "C 2p": {"electrons_per_atom": 2.5, "centre_eV": -5.12, "lower_mark_eV": -10.0, "upper_mark_eV": -1.2}, "O 2p": {"electrons_per_atom": 4.9, "centre_eV": -3.17, "lower_mark_eV": -7.2, "upper_mark_eV": -0.5}}, "shares_within_0.3_eV_of_the_valence_band_top_percent": {"O 2p": 68, "Zn 3d": 14, "N 2p": 8, "C 2p": 6, "H 1s": 1, "the rest": 4}, "shares_within_0.3_eV_of_the_conduction_band_bottom_percent": {"C 2p": 74, "O 2p": 12, "N 2p": 10, "the rest": 4}, "shares_of_the_highest_filled_state_percent": {"O 2p": 59, "Zn 3d": 17, "N 2p": 11, "C 2p": 7, "H 1s": 1, "the rest": 4}, "shares_of_the_lowest_empty_state_percent": {"C 2p": 74, "O 2p": 14, "N 2p": 6, "H 1s": 1, "the rest": 5}}, "ground_state": {"method": "r²SCAN+rVV10", "program": "our DFT code", "energy_above_hull_meV_per_atom": 139, "magnetic_order": "none"}, "notes_on_the_results": {"notes": ["What a shell has below the lowest energy that is counted, as in the 2s bands of N, O and F, is left out, so its count can be short. That limit may run through a band here, so the marks and centres of N 2p may depend on it."]}, "run_times": {"this_property": ["Our DFT code, r²SCAN+rVV10 single point with density of states (44 atoms, 4×4×4 k-mesh, 8×8×8 k-mesh for the density of states): 72 s on 16 vCPUs (AMD EPYC)."]}}